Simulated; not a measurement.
{"property": "migration barrier of a dopant or an impurity", "host": "In2O3", "host_structure": "bixbyite", "guest": "W", "defect": "interstitial W", "charge": 6, "unpaired_electrons": 0, "choice_of_charge": "A rough first look in r²SCAN tried the charges +6, +5, +4, +3 and +2, and set aside +3 and +2, for which it had no lowest form that held its carriers. This one was taken as the lowest of the rest over part of the gap. It needn't be the stable one at a given Fermi level.", "definition": "The highest point of the lowest path that was found on which the guest can travel without end in at least one direction, counted from the defect's lowest form (a form is a relaxed local minimum), at a fixed charge and spin. As for diffusion in equilibrium, the path needn't pass through that form, though a guest that starts there has to get out of it first. The guest may take a host atom's site while that atom stays beside it (within 3.3 Å for the lowest form, unless the path has a lower one, and about 4.7 Å on the way, or 0.3 Å more in the larger cell). It leaves out the energy to form the defect, and any trapping at others.", "method": "Plane-wave PAW DFT in our DFT code, on the host's r²SCAN lattice, with the supercell fixed and all atoms free. Forms were relaxed from many starts and joined by climbing-image elastic bands, in r²SCAN at 420 eV, in 80 sites with one mean-value k-point. The search then went on from its low forms and hops in 320 sites with one mean-value k-point. In all it took 155 relaxations and 76 bands in r²SCAN. r²SCAN's barrier is from single points on the deciding structures, at 520 eV with 2×2×2 k-points. HSE06's adds to each of those the change from r²SCAN to HSE06 in the 80-site cell, where both relaxed the forms and the bands. HSE06 had no search of its own. The barrier has no spin polarisation. Single points at 420 eV, with the searches' k-points, then tested the lowest form and the highest saddle against r²SCAN's triplet and, if that lay under 2.5 eV above, against a start with opposite spins. Warnings about magnetism can come from those. A charged cell has a uniform background, and no correction, which would nearly cancel in a barrier. There is no zero-point, thermal, spin–orbit or added dispersion term.", "known_errors": "Against measured barriers of interstitials, r²SCAN missed 13 in covalent semiconductors, mostly silicon, by 0.11 eV on average (at worst 0.75 too low); 5 of H, Li and He in TiO₂, SnO₂ and In₂O₃ by 0.42 eV on average (at worst 1.15 too low); and 10 loosely measured ones, most in nitrides, by 0.43 eV on average (at worst 1.15 too low). HSE06 did about as well. None was of a halogen or in HfO₂, ZrO₂ or Al₂O₃, and a measured barrier can include trapping or be along a harder direction. The search can miss a lower form or path. A second one, with other random starts and twice the effort, moved 3 of 97 barriers by over 0.1 eV. VASP, on the same structures, came within 0.02 eV of 18 r²SCAN barriers of closed-shell defects in hosts with a gap, on average, and 0.11 at worst.", "doubts": ["Some of these results are doubtful; see the notes after them."], "migration_barrier_eV": {"r2SCAN": 1.99, "HSE06": 1.93}, "r2SCAN_barrier_is_for_travel": "in all three dimensions", "directions": {"about": "These are r²SCAN's as relaxed, and those by extent count from form A. Directions and planes are in the conventional cell, and stand for their equivalents, which together may span more dimensions than one path does. All but the lowest had a lighter search, and so are upper bounds.", "r2SCAN_barriers_by_extent_of_travel_eV": {"in all three dimensions": 1.99}}, "path": {"about": "Structures and energies here are r²SCAN's as relaxed, before the final single points, and energies count from form A. A letter stands for all of a form's copies by symmetry, and a hop may be taken either way. Up to five of the lowest forms are listed, with those on the path. Other atoms than those named may lie well off their sites.", "forms": {"A": {"r2SCAN_energy_eV": 0.0, "is": "W between the sites, with a displaced In atom 3.1 Å from it. Nearest to the guest are 5 O at 1.77 to 1.90 Å."}, "B": {"r2SCAN_energy_eV": 0.03, "is": "W between the sites. Nearest to the guest are 3 O at 1.82 Å and 3 O at 2.09 Å."}, "C": {"r2SCAN_energy_eV": 0.22, "is": "W 0.5 Å from a site of In, with a displaced In atom 2.8 Å from it. Nearest to the guest are 3 O at 1.81 Å and 3 O at 2.09 to 2.10 Å."}, "D": {"r2SCAN_energy_eV": 0.7, "is": "W 0.8 Å from a site of In, with a displaced In atom 3.0 Å from it. Nearest to the guest are 6 O at 1.88 to 2.02 Å."}, "E": {"r2SCAN_energy_eV": 0.76, "is": "W on a site of In, with a displaced In atom 2.9 Å from it. Nearest to the guest are 5 O at 1.81 to 1.98 Å."}, "F": {"r2SCAN_energy_eV": 1.29, "is": "W between the sites, with a displaced In atom 2.9 Å from it. Nearest to the guest are 6 O at 1.86 to 2.05 Å."}, "G": {"r2SCAN_energy_eV": 1.6, "is": "W between the sites. Nearest to the guest are 4 O at 1.78 to 1.83 Å and 1 O at 2.15 Å."}}, "hops": [{"hop": 1, "between": ["B", "A"], "largest_moves": "W by 0.8 Å and O by 0.8 Å", "r2SCAN_energies_along_it_eV": [0.03, 0.24, 0.75, 0.45, 0.0]}, {"hop": 2, "between": ["B", "G"], "largest_moves": "W by 1.4 Å, In by 1.1 Å and In by 1.1 Å", "r2SCAN_energies_along_it_eV": [0.03, 0.09, 0.42, 0.56, 0.78, 1.38, 1.74, 1.61]}, {"hop": 3, "between": ["G", "F"], "largest_moves": "O by 1.3 Å and W by 0.5 Å", "r2SCAN_energies_along_it_eV": [1.6, 1.73, 1.99, 1.62, 1.29], "is_the_highest": true}], "a_sequence_of_hops_that_repeats": [1, 2, 3, 3, 2, 1], "at_the_highest_saddle": "Nearest to the guest are 5 O at 1.82 to 2.03 Å."}, "r2SCAN_as_relaxed_by_sites_in_the_supercell_eV": {"80": 2.11, "320": 1.99, "80, for the larger cell's form and saddle": 3.13}, "structures": {"about": "The cells are the host's r²SCAN ones. The atoms are those within 4.5 Å of the guest, in Å from it, as r²SCAN relaxed them. The saddle needn't lie beside the lowest form.", "space_group": "Ia-3 (206)", "conventional_cell_ang": [[10.157, 0.0, 0.0], [0.0, 10.157, 0.0], [0.0, 0.0, 10.157]], "supercell_ang": [[-10.157, 10.157, 10.157], [10.157, -10.157, 10.157], [10.157, 10.157, -10.157]], "lowest_form": ["W 0.00 0.00 0.00", "O -1.45 -0.69 0.75", "O 1.60 -0.61 0.74", "O 0.29 -1.16 -1.44", "O 0.40 1.51 1.09", "O -0.22 1.35 -1.33", "In 1.87 -2.43 -0.52", "In 1.41 0.48 2.77", "In -2.35 1.51 -1.44", "In 1.62 0.32 -2.78", "O -2.62 -0.55 -1.87", "O 0.24 -3.26 0.53", "O -2.60 1.96 0.60", "In 1.16 3.08 -0.42", "O 2.50 1.76 -1.41", "O -0.21 -0.90 3.27", "In -1.05 -2.52 2.19", "O 3.00 -0.99 -1.76", "In -1.17 2.72 2.19", "In -1.22 -1.79 -3.08", "In -3.36 -2.10 -0.52", "In 4.04 0.47 -0.54", "O 0.26 -0.51 -4.09", "O 0.17 1.91 3.75", "O -0.16 4.13 0.96", "In -3.82 0.65 1.86", "O -2.10 -3.27 -1.87", "O -2.52 -3.45 0.92", "O -2.55 1.44 3.31"], "highest_saddle": ["W 0.00 0.00 0.00", "O -0.89 1.35 0.83", "O -0.93 -0.11 -1.56", "O 1.46 -0.14 1.08", "O -0.89 -1.39 0.83", "O 1.11 1.39 -0.99", "O 1.35 -1.86 -1.42", "In 0.18 -3.03 -0.17", "In -2.68 1.40 -0.64", "In 0.38 1.45 2.75", "In 2.94 1.33 0.26", "In 0.06 1.38 -2.93", "O -1.24 2.69 -1.62", "O 1.52 2.68 1.39", "In 0.21 3.46 -0.18", "O -1.09 -0.09 3.36", "O -1.44 -2.97 -1.52", "O 1.72 -3.00 1.25", "O -3.52 0.45 1.00", "In -2.70 -1.08 2.37", "In 2.54 -1.33 2.51", "In -2.16 -1.29 -2.87", "O 1.47 -0.07 -3.73", "O -3.61 -0.12 -1.80", "O 3.88 0.41 -1.34", "In 2.99 -1.13 -2.64", "O 1.71 0.26 3.78", "O 4.01 -0.14 1.47", "O -1.32 0.32 -4.12"]}, "notes_on_the_results": {"doubts": ["r²SCAN's barrier changed by -1.14 eV from the smaller supercell to the larger, so it may not be converged in the cell's size.", "In r²SCAN a form with the displaced host atom further from the guest, or the host further rearranged, lies up to 1.2 eV below the lowest compact form. It isn't the zero here, so the barrier may be too low by that much, or the defect may break up before it travels."]}, "warnings_in_any_run_including_those_set_aside": {"cutoff_below_recommended": "The cutoff of 420 eV is below the recommended 500 eV.", "changed_orbitals": "An atom's p, d or f electrons moved to other orbitals or atoms between two SCF runs.", "lost_moment": "An atom or the cell lost its initial magnetic moment.", "changed_spin": "The magnetic moment of an atom or the cell changed by 0.3 Bohr magnetons between two SCF runs.", "neb_end_point": "The first end point has a residual force of 1.01 eV/Å, so the barrier from this end point is underestimated.", "no_starting_moments": "The calculation may have missed a lower-energy magnetic state."}, "run_times": ["a first look at one charge, with several r²SCAN relaxations side by side, in our DFT code (81 atoms): 346 s on 16 vCPUs (AMD EPYC).", "a stretch of the search, which is many r²SCAN relaxations and elastic bands, in our DFT code, 2 runs (81 atoms): 686 to 6,220 s each on 16 vCPUs (AMD EPYC).", "r²SCAN single point, in our DFT code, 2 runs (81 atoms): 19 to 26 s each on 16 vCPUs (AMD EPYC).", "a stretch of the search, which is many r²SCAN relaxations and elastic bands, in our DFT code, 2 runs (321 atoms): 4,706 to 6,178 s each on 32 vCPUs (AMD EPYC).", "r²SCAN single point, at the higher cutoff and on the finer mesh, in our DFT code, 5 runs (321 atoms): 535 to 647 s each on 16 vCPUs (AMD EPYC).", "relaxations in r²SCAN and then in HSE06, in our DFT code, 2 runs (81 atoms): 77 to 115 s each on 16 vCPUs (AMD EPYC).", "elastic bands in r²SCAN and then in HSE06, with their ends' relaxations, in our DFT code, 3 runs (81 atoms): 316 to 453 s each on 16 vCPUs (AMD EPYC).", "HSE06 single point, in our DFT code (81 atoms): 56 s on 16 vCPUs (AMD EPYC).", "r²SCAN single points that test a closed shell against spin-polarised states, in our DFT code (321 atoms): 544 s on 32 vCPUs (AMD EPYC).", "r²SCAN and HSE06 single points that test a closed shell against spin-polarised states, in our DFT code, 2 runs (81 atoms): 306 to 353 s each on 16 vCPUs (AMD EPYC)."]}